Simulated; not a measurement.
{"formula": "Rb2GeSe3", "space_group": "C2/m", "property": "Seebeck coefficient against doping and temperature", "of": {"carriers": "electrons"}, "method": {"name": "Boltzmann equation at a constant relaxation time, on HSE06's bands with spin–orbit coupling, as our own script fitted them to its levels and r²SCAN's", "program": "The DFT code and BoltzTraP2 26.3.1", "known_error": "In our only tests with gaps over 1 eV in r²SCAN, on three oxides and TiCoSb, whose gaps reach 2.2 eV, it fell short of all 14 measured coefficients, typically by a third."}, "notes": ["BoltzTraP2 interpolated the bands from 222 k-points that symmetry leaves distinct, and misses further points near the edges by about 2 meV.", "Each mass is that of one parabolic band with as many electrons and the same conductivity or Seebeck coefficient.", "The values without an axis are for grains of all orientations side by side. In so low a symmetry the axes are the conductivity's principal ones, which are found anew at each doping and temperature.", "While one sign of carrier conducts, the coefficient depends on how the relaxation time changes with energy, and not on its length. The second set of values has scattering in proportion to the density of states, which in doped crystals missed measurements by more, nearly always falling short, and sometimes had the wrong sign.", "The highest power factor is sought among the dopings of 10¹⁷ to 10²¹ per cm³ that give the coefficient the carriers' own sign, and leave the Fermi level within 0.5 eV of the gap.", "Doping only moves the Fermi level in the static crystal's bands, which is crude at 10²¹ per cm³. Phonon drag and polarons are left out, and whether the crystal can be so doped or so heated isn't calculated.", "The remaining notes are on the crystal's structure and ground state.", "The gap in r²SCAN+rVV10 is typically 20 to 30% too narrow, by our tests."], "caution": "Some of these results are doubtful; see the notes after them.", "structure": {"cell": {"a": 13.769, "b": 7.11, "c": 9.937, "beta": 124.15}, "sites": [["Rb", "4i", 0.0867, 0, 0.368], ["Rb", "4i", 0.3062, 0, 0.1795], ["Ge", "4i", 0.3801, 0, 0.8129], ["Se", "4g", 0, 0.2483, 0], ["Se", "4i", 0.1986, 0, 0.7725], ["Se", "4i", 0.3898, 0, 0.5894]], "relaxed_in": "r²SCAN+rVV10", "starting_structure": "a calculated one from the Materials Project"}, "values": {"net_doping_per_cm3": [1e+18, 1e+19, 1e+20, 1e+21], "seebeck_coefficient_microvolt_per_K": {"300 K": [-498, -302, -129, -36], "600 K": [-596, -398, -210, -64], "900 K": [-649, -451, -257, -84]}, "seebeck_coefficient_with_scattering_by_density_of_states_microvolt_per_K": {"300 K": [-440, -246, -80, -10], "600 K": [-529, -332, -145, -35], "900 K": [-585, -388, -196, -57]}, "seebeck_coefficient_by_axis_microvolt_per_K": {"best conducting": {"300 K": [-504, -309, -138, -51], "600 K": [-615, -418, -231, -85], "900 K": [-674, -476, -282, -104]}, "second": {"300 K": [-494, -299, -124, -10], "600 K": [-581, -384, -193, -21], "900 K": [-623, -425, -229, -36]}, "third": {"300 K": [-487, -291, -111, 21], "600 K": [-559, -361, -166, 7], "900 K": [-598, -400, -203, -23]}}, "conductivity_over_relaxation_time_1e18_per_ohm_m_s": {"300 K": [0.028, 0.28, 2.7, 17], "600 K": [0.024, 0.24, 2.3, 16], "900 K": [0.021, 0.21, 2.0, 14]}, "conductivity_over_relaxation_time_by_axis_1e18_per_ohm_m_s": {"best conducting": {"300 K": [0.039, 0.39, 3.8, 34], "600 K": [0.037, 0.37, 3.7, 33], "900 K": [0.035, 0.35, 3.5, 31]}, "second": {"300 K": [0.033, 0.32, 3.0, 15], "600 K": [0.027, 0.26, 2.4, 12], "900 K": [0.02, 0.2, 1.9, 10]}, "third": {"300 K": [0.013, 0.13, 1.1, 2.5], "600 K": [0.0094, 0.093, 0.82, 2.4], "900 K": [0.0064, 0.064, 0.57, 2.2]}}, "fermi_level_above_the_conduction_band_bottom_eV": {"300 K": [-0.08, -0.02, 0.06, 0.25], "600 K": [-0.23, -0.11, 0.02, 0.24], "900 K": [-0.4, -0.22, -0.03, 0.23]}, "conductivity_mass_in_electron_masses": {"300 K": [0.99, 1.0, 1.1, 1.6], "600 K": [1.2, 1.2, 1.2, 1.8], "900 K": [1.4, 1.4, 1.4, 2.0]}, "seebeck_mass_in_electron_masses": {"300 K": [1.0, 1.0, 1.1, 1.2], "600 K": [1.1, 1.1, 1.1, 1.1], "900 K": [1.1, 1.1, 1.1, 0.98]}, "highest_power_factor_over_relaxation_time_1e10_W_per_m_K2_s": {"300 K": 4.5, "600 K": 11, "900 K": 16}, "doping_at_that_power_factor_per_cm3": {"300 K": 1e+20, "600 K": 2e+20, "900 K": 3e+20}, "seebeck_coefficient_at_that_power_factor_microvolt_per_K": {"300 K": -132, "600 K": -150, "900 K": -170}, "gap_of_these_bands_eV": 2.44}, "ground_state": {"method": "r²SCAN+rVV10", "program": "dft", "energy_above_hull_meV_per_atom": 0, "magnetic_order": "none"}, "notes_on_the_results": {"notes": ["The bands are r²SCAN's, corrected by a fit to HSE06's own levels at 36 k-points. Near the edges the fit misses a point that is left out of it by about 6 meV, on average.", "The bands have a gap of 2.44 eV, against a gap of 1.83 eV in r²SCAN with spin–orbit coupling.", "Within 0.3 eV of their bottom, the conduction bands have minima at the zone-boundary point k = (1, 0, −0.5) (one valley). Here k is in the reciprocal axes of the conventional cell. Near the valence band's top the fit misses one of HSE06's own levels by 28 meV. Valleys with a barrier of under 15 meV between them count as one."]}, "run_times": {"this_property": ["r²SCAN single point, 2 runs (12 atoms): 10 s (30 k-points) and 24 s (108 k-points) on 4 vCPUs (AMD EPYC).", "r²SCAN single point with band energies (12 atoms, 30 k-points, bands at 73 k-points): 10 s on 16 vCPUs (AMD EPYC).", "r²SCAN single point with band energies, 2 runs (12 atoms, 30 k-points): 12 s (bands at 11 k-points) and 13 s (bands at 22 k-points) on 4 vCPUs (AMD EPYC).", "r²SCAN+SOC single point with band energies, 7 runs (12 atoms, 30 k-points): from 15 s (bands at 6 k-points) to 45 s (bands at 68 k-points) on 16 vCPUs (AMD EPYC), summing to 3.5 min.", "Gaussian-process model of a hybrid's correction to the bands, 3 runs: 2 to 3 s each on 4 vCPUs (AMD EPYC), summing to 7 s.", "HSE06+SOC single point with band energies, 3 runs (12 atoms, 12 k-points, light settings): from 77 s (bands at 9 k-points) to 1.8 min (bands at 12 k-points) on 32 vCPUs (AMD EPYC), summing to 4.5 min.", "BoltzTraP2, band interpolation and Boltzmann transport (12 atoms, 11 bands, 222 irreducible k-points): 5 s on 4 vCPUs (AMD EPYC).", "BoltzTraP2, band interpolation and search for valleys (12 atoms, 11 bands, 222 irreducible k-points): 3 s on 4 vCPUs (AMD EPYC).", "Together these used 3.5 vCPU-hours."]}}